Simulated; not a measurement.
{"formula": "Li2ZnGe", "space_group": "F-43m", "property": "band gap under pressure", "method": {"name": "r²SCAN, from cells of slightly less and more volume with the shape and atoms relaxed, at 0 K", "program": "dft", "known_error": "In our tests of r²SCAN on nine mostly stiff crystals without moments, the gap's dE/d ln V was on average 1.0 eV from the measured one and its dE/dP 7 meV per GPa, though a soft crystal's error per GPa can be many times that."}, "notes": ["The remaining notes are on the crystal's structure and ground state.", "A real form can lie above another if it is made at high pressure or temperature. DFT can also misrank two forms, as r²SCAN puts rutile above anatase, and hcp Co above bcc."], "caution": "Some of these results are doubtful; see the notes after them.", "structure": {"cell": {"a": 6.099}, "sites": [["Li", "4a", 0, 0, 0], ["Li", "4c", 0.25, 0.25, 0.25], ["Zn", "4b", 0.5, 0.5, 0.5], ["Ge", "4d", 0.75, 0.75, 0.75]], "relaxed_in": "r²SCAN", "starting_structure": "a measured one from the Crystallography Open Database"}, "values": {"gap_slope_with_pressure_meV_per_GPa": 15.1, "gap_slope_with_log_volume_eV": -0.85, "least_direct_gap_slope_with_log_volume_eV": -7.0, "hydrostatic_bulk_modulus_GPa": 56.3}, "ground_state": {"method": "r²SCAN", "program": "dft", "energy_above_hull_meV_per_atom": 25, "band_gap_eV": 0.29, "magnetic_order": "none"}, "notes_on_the_results": {"notes": ["With 1% less and more volume (steps of 0.01 in ln V), and the shape and atoms relaxed, the pressure changes by +0.57 and −0.55 GPa, which is a bulk modulus of 56.3 GPa.", "The r²SCAN gap changes by +9 meV when squeezed and by −8 meV when stretched, so dE/d ln V is −0.85 eV and dE/dP is 15.1 meV per GPa.", "The least direct gap changes by +70 meV when squeezed and by −70 meV when stretched, so its dE/d ln V is −7.00 eV and its dE/dP is 124.4 meV per GPa.", "A slope of under 1 eV in the volume is within the method's error, so even its sign is unsure.", "The remaining notes are on the crystal's structure and ground state.", "The crystal lies 25 meV per atom above another structure of this formula, one from the Materials Project in space group P-3m1.", "In r²SCAN, a gap as narrow as this crystal's is often half the real one, or less."]}, "run_times": {"this_property": ["r²SCAN relaxation in a fixed cell, 3 runs (4 atoms, 9×9×9 k-mesh, 1 step): 6 s each on 4 vCPUs (AMD EPYC), summing to 18 s.", "r²SCAN single point with band energies, 2 runs (4 atoms, 7×7×7 k-mesh, bands at 84 k-points): 5 s each on 4 vCPUs (AMD EPYC).", "Together these used 1.9 vCPU-minutes."]}}